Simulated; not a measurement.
{"formula": "Ca2Ge", "space_group": "Pnma", "property": "point defect", "of": {"defect": "La on Ca's site", "site": ["Ca", "4c", 0.0188, 0.25, 0.1768]}, "method": {"name": "HSE06 supercell at one k-point, with the atoms held where r²SCAN left them after a search in PBEsol, and corrected for its size", "program": "VASP 6.6.1, with our DFT code for the band gap and the permittivities, and pydefect 0.10.1 for the correction", "known_error": "Twenty donors' levels were 0.13 eV from measured ones on average, but the eight deeper than 0.1 eV were 0.3 off and the worst 1.2."}, "notes": ["Charges from +1 to −1 were calculated, in a supercell of 48 atoms whose images lie 11.8 Å apart. There, at one mean-value k-point, away from Γ, VASP relaxed twelve defect structures with PBEsol, and then, with r²SCAN, the best at each charge that the defect held. A relaxation stops, often at its first step in the second functional, once it is predicted to gain under 4 meV more in the first or 8 meV in the second, and that gain is counted. One that runs out of steps may have up to 50 meV left. The size correction (after Kumagai and Oba) uses a static permittivity of 23 to 27 by axis. Of two sites it is on the one that is lowest at a charge of +1, by 0.06 eV in PBEsol. Its other charges were started only there, and on another site its levels may differ.", "Where La has a partly filled d or f shell, its levels are less sure, since its structures and spins come from semilocal functionals, and a hybrid too can misplace such a shell.", "Only the nearest neighbours are listed, so longer bonds may be left out.", "A shallow level's depth isn't the hybrid's own, since the model takes its mass and permittivity from the study in r²SCAN."], "caution": "Some of these results are doubtful; see the notes after them.", "structure": {"cell": {"a": 7.654, "b": 4.832, "c": 9.015}, "sites": [["Ca", "4c", 0.0188, 0.25, 0.1768], ["Ca", "4c", 0.1531, 0.25, 0.5757], ["Ge", "4c", 0.2536, 0.25, 0.8966]], "relaxed_in": "r²SCAN", "starting_structure": "a calculated one from the Materials Project"}, "values": {"host_band_gap_eV": 0.74, "stable_charges": [1, 0], "transition_levels": [{"charges": "+1/0", "above_valence_band_eV": 0.74, "below_conduction_band_eV": 0.0, "kind": "shallow donor"}]}, "ground_state": {"method": "r²SCAN", "program": "our DFT code", "energy_above_hull_meV_per_atom": 0, "magnetic_order": "none"}, "notes_on_the_results": {"notes": ["VASP then ran HSE06 on three of the defect's structures and on the perfect cell, with the atoms held. Those are the states that were stable in r²SCAN or might become so, with any other spin that lay lowest in PBEsol but that neither of the two could hold, and the hybrid hasn't tested any other charge. The valence-band top is the perfect cell's highest level, moved by r²SCAN's step from its k-point to the true top, and the gap of 0.7 eV is HSE06's by our DFT code.", "As the Fermi level rises through the gap, the defect's charge goes from +1 to 0. (+1/0) is shallow: no deeper state of its electron was found, and a hydrogen-like model with a calculated band mass of 0.31 free-electron masses binds it by under 0.01 eV. No negative state was found to be stable in the gap (though the crossing (+1/−1) lies only 0.16 eV inside the conduction band).", "Counting from the valence-band top, the study from r²SCAN's energies, in the same gap, has (+1/0) shallow, under 0.01 eV from the conduction-band bottom by a hydrogen-like model.", "At a charge of +1, it has 5 Ge at 3.04 to 3.50 Å and 6 Ca at 3.57 to 3.73 Å, where Ca had 5 Ge at 3.10 to 3.58 Å and 6 Ca at 3.54 to 3.74 Å.", "Another form of this crystal is 1 meV per atom lower, so this one may be unstable to a distortion that this supercell can't hold.", "The remaining notes are on the crystal's structure and ground state.", "At its size, the gap in r²SCAN is typically 20 to 40% too narrow, by our tests, and can be under half the real one."]}, "run_times": {"this_property": ["Our DFT code, r²SCAN single point (12 atoms, 45 k-points): 9 s on 4 vCPUs (AMD EPYC).", "Our DFT code, HSE06 single point with band energies (12 atoms, 54 k-points, bands at 3 k-points): 2.9 min on 16 vCPUs (AMD EPYC).", "Our DFT code, r²SCAN single point with band energies (12 atoms, 72 k-points, bands at 4 k-points): 10 s on 4 vCPUs (AMD EPYC).", "Our DFT code, r²SCAN DFPT Γ-point phonons, permittivity and Born charges with their ground state (12 atoms, 120 k-points, further k-points of its own for the field's response): 1.8 min on 16 vCPUs (AMD EPYC).", "pydefect, finite-size charge corrections, 14 runs: 2 to 3 s each on 4 vCPUs, summing to 29 s.", "Its runs, timed or not, include those on the perfect crystal, and the semilocal search for the defect's structures."]}}